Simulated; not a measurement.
{"formula": "SrGa3Ge", "space_group": "I4mm", "property": "Bader charges", "method": {"name": "r²SCAN, with Bader's analysis of the density", "program": "our DFT code", "known_error": "In our tests on over 100 crystals, our DFT code's and VASP's mean charges of an element differed by 0.01 e in the median, and by about 0.3 e at most, in perchlorates, where our DFT code's match a calculation with all the electrons."}, "notes": ["Sites are numbered by element in the order of the structure's list, and are given only where an element's atoms differ by 0.05 e or more.", "A Bader charge is not an oxidation state: in a salt it's usually smaller, and in an alloy it also counts how the atoms share the space.", "Our own script averages the atoms' charges, and gives any maximum of the density on a bond between two like atoms of a non-metal or metalloid to those atoms.", "Electrons between the atoms, as in an electride, count as an atom's unless the density has a maximum there."], "structure": {"cell": {"a": 4.599, "c": 10.169}, "sites": [["Sr", "2a", 0, 0, 0], ["Ga", "2a", 0, 0, 0.3694], ["Ga", "4b", 0, 0.5, 0.2478], ["Ge", "2a", 0, 0, 0.6182]], "relaxed_in": "r²SCAN", "starting_structure": "a calculated one from the Alexandria database"}, "values": {"mean_charges_e": {"Sr": 1.41, "Ga": -0.22, "Ge": -0.76}, "charges_of_unlike_sites_e": {"Ga1": -0.32, "Ga2": -0.16}, "mean_basin_volumes_Å3": {"Sr": 19.6, "Ga": 20.9, "Ge": 25.1}}, "ground_state": {"method": "r²SCAN", "program": "our DFT code", "energy_above_hull_meV_per_atom": 44, "magnetic_order": "none"}, "run_times": {"this_property": ["Our DFT code, r²SCAN single point with Bader charges (5 atoms, 864 k-points): 19 s on 4 vCPUs (AMD EPYC)."]}}